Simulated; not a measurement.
{"formula": "MnAu6Sn", "space_group": "P4/mmm", "property": "magnetocrystalline anisotropy and orbital moments", "method": {"name": "r²SCAN with spin–orbit coupling, in the projected form, by second variation, summed by tetrahedra", "program": "dft", "known_error": "On 20 ferromagnetic metals in our tests, given their measured structures and orders, it had the measured easy direction for 16 and the anisotropy constant within a factor of two for 10, but another order can reverse its sign. r²SCAN has no unique form for spins that can tilt. On 60 random magnets with small cells, in the DFT code but with smearing, older PAW data and coarser k-meshes, the spin–orbit part in its multicollinear form, which we trust less, differed from the projected form's by a median of 21%, and had the other sign for 6. In the projected form, second variation came within 10% of self-consistent runs for 56 of the 58 of those that had both."}, "notes": ["In the calculated order, spins are opposed in half of the Mn–Mn pairs at 4.13 Å and in all at 5.84 Å. The real crystal's pattern can be another.", "With so heavy an element, second variation can be a third off a self-consistent result.", "The anisotropy is for 0 K, and includes the dipolar energy. We haven't tested the orbital moments against measurements.", "An element's sites are numbered as they come in the structure.", "The remaining notes are on the crystal's structure and ground state.", "r²SCAN can give a metal moments that are too large, or that the real one lacks, and can choose the wrong order."], "structure": {"cell": {"a": 4.128, "c": 8.482}, "sites": [["Mn", "1a", 0, 0, 0], ["Au", "1c", 0.5, 0.5, 0], ["Au", "1d", 0.5, 0.5, 0.5], ["Au", "4i", 0, 0.5, 0.2349], ["Sn", "1b", 0, 0, 0.5]], "relaxed_in": "r²SCAN", "starting_structure": "a calculated one from the Alexandria database"}, "values": {"anisotropy_constant_MJ_per_m3": 0.14, "anisotropy_energy_meV_per_magnetic_atom": 0.12, "easy_axis": "c", "hard_axis": "b", "direction_is_clear_of_the_k_point_error": true, "orbital_moments_μB": {"spins along c": {"Mn": 0.003, "Au3": 0.011}, "spins along a": {"Mn": 0.008, "Au3": 0.012}}}, "ground_state": {"method": "r²SCAN", "program": "dft", "energy_above_hull_meV_per_atom": 77, "magnetic_order": "antiferromagnetic"}, "notes_on_the_results": {"notes": ["Spin–orbit coupling is added to the collinear state by second variation. In r²SCAN the spin moments within atomic spheres are Mn ±4.38; Au3 ±0.03 and 0.00 μB.", "The easiest direction is c. Spins along a cost 0.124 meV per magnetic atom more, and along b, the hardest, 0.731. The barrier between the first two is K = 0.137 MJ/m³, to within about 0.027 from the k-points and how they are summed. The order has less symmetry than the crystal, and this is for the domain whose spins are reversed by the shortest step along b and kept by that along a.", "In meV per magnetic atom, the energy along a less that along c is made of +0.134 from spin–orbit coupling in second variation with smearing, +0.017 from removing the smearing and −0.028 from the dipolar fields between the atoms (without a sample's shape). Half the change in each element's spin–orbit energy is Mn −0.092, Au +0.132, Sn +0.029. That splits what two elements cause together equally between them, and would add up to the first part if second order were exact. Here the shares add up to +0.069, which is far from it, so they are at best a rough guide to which element causes the anisotropy.", "Orbital moments are means over a site's atoms, projected on orthogonalised (Löwdin) atomic orbitals, in second variation, and positive where parallel to the atom's spin.", "The dipolar part is summed over the spin density of the run without spin–orbit coupling. It leaves out each atom's field on itself, taking an atom to be all the points that lie nearest to it.", "In its projected form, r²SCAN sees the spin density only along the direction that is being tested, so a tilt of the spins away from that direction has no exchange field.", "The finest k-mesh has 6,075 points. The directions' energies are summed on it by tetrahedra, which have no smearing but converge more slowly with the k-mesh. The density, the spin and orbital moments and the elements' shares have a Gaussian smearing of 0.1 eV. The PAW data and the cutoff, of 528 eV, are the defaults of the DFT code."]}, "run_times": {"this_property": ["r²SCAN single point (16 atoms, 225 k-points, spin-polarised): 73 s on 8 vCPUs (Intel Xeon).", "NumPy and SciPy, dipolar sum over the spin density: 12 s on 8 vCPUs (Intel Xeon).", "r²SCAN single point with force-theorem magnetic anisotropy, continued from the converged state, 2 runs (16 atoms, 225 k-points, spin-polarised): 22 min (1,800-point k-mesh for the non-self-consistent bands) and 30 min (6,075-point k-mesh for the non-self-consistent bands) on 8 vCPUs (Intel Xeon).", "Together these used 7.1 vCPU-hours."]}}